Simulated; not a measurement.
{"formula": "Bi3AsTe3S3", "space_group": "R3m", "property": "piezoelectric response", "method": {"name": "r²SCAN+rVV10, from the Berry phases and stresses of strained cells, the Born charges and the vibrations at Γ, at 0 K, with the response to a field in r²SCAN", "program": "dft", "known_error": "In our tests of r²SCAN on three crystals like wurtzite, d₃₃ was 2 to 20% from the measured one, and a soft crystal's coefficients, or those whose electrons' and atoms' parts largely cancel, can be much further off."}, "notes": ["The coefficients are the independent ones of one domain, in Voigt's notation, with x along a and y in the plane of a and b. e is for a held strain, and d for a free crystal. Both change sign in the inverted crystal.", "The values leave out spin–orbit coupling.", "The remaining notes are on the crystal's structure and ground state.", "Without spin–orbit coupling, the gap in r²SCAN+rVV10 of a compound of Pb, Bi or Po can be far wider than the real one, as it is in PbTe and Bi₂Te₃.", "With spin–orbit coupling a gap in r²SCAN+rVV10 is usually too narrow, so it needn't be nearer the real one than the gap without."], "caution": "Some of these results are doubtful; see the notes after them.", "values": {"largest_longitudinal_e_C_per_m2": null, "largest_longitudinal_d_pC_per_N": null, "largest_shear_d_pC_per_N": null, "size_of_hydrostatic_d_pC_per_N": null, "largest_longitudinal_g_mV_m_per_N": null, "largest_thickness_coupling_k2_percent": null, "largest_shear_thickness_coupling_k2_percent": null, "largest_clamped_film_e31f_C_per_m2": null, "largest_harvesting_figure_GPa": null, "e_C_per_m2": null, "d_pC_per_N": null}, "structure": {"cell": {"a": 4.109, "c": 58.888}, "sites": [["Bi", "3a", 0, 0, 0], ["Bi", "3a", 0, 0, 0.1049], ["Bi", "3a", 0, 0, 0.4996], ["As", "3a", 0, 0, 0.6104], ["Te", "3a", 0, 0, 0.1977], ["Te", "3a", 0, 0, 0.4072], ["Te", "3a", 0, 0, 0.9176], ["S", "3a", 0, 0, 0.3034], ["S", "3a", 0, 0, 0.6905], ["S", "3a", 0, 0, 0.8029]], "relaxed_in": "r²SCAN+rVV10", "starting_structure": "a calculated one, made by putting other elements into a structure from the Materials Project or the Crystallography Open Database and relaxing it with the learned potential PET-OMat"}, "ground_state": {"method": "r²SCAN+rVV10", "program": "dft", "energy_above_hull_meV_per_atom": 39, "magnetic_order": "none"}, "notes_on_the_results": {"notes": ["The numbers that follow are only as calculated, and are too unsure to count as results. In r²SCAN+rVV10 the least direct gap is only 0.28 eV, under our limit of 0.3 eV, below which the response to a field may not be converged. A small error in the forces would change the coefficients e by more than a quarter, mostly through the vibration at 8 cm⁻¹. That vibration's kinetic energy is 37% Bi, 34% As and 27% Te.", "Piezoelectric stress coefficients, with x along a and y in the plane of a and b: e₁₅ = 2.02, e₂₂ = 9.02, e₃₁ = 0.15 and e₃₃ = 0.66 C/m². Strain coefficients, for a free crystal, as calculated but too unsure to count: d₁₅ = 500, d₂₂ = 297, d₃₁ = −2.4 and d₃₃ = 22.0 pC/N.", "Elastic constants, with the atoms free and no field: C₁₁ = 80.7, C₁₂ = 32.4, C₁₃ = 18.9, C₃₃ = 34.0, C₄₄ = 16.7 and C₁₄ = 10.6 GPa.", "The longitudinal e is largest in size along (x, y, z) = (0.00, 0.99, 0.15), at +9.33 C/m². Of that, +0.15 comes from the electrons with the atoms held, and +9.18 from the atoms' shifts, to which the vibration at 8 cm⁻¹ (37% Bi, 34% As and 27% Te, by kinetic energy) gives +7.48.", "The coupling k² of a plate's longitudinal thickness vibration is too unsure to count as a result, since a strain or a vibration is so soft that a small error in its stiffness would change it by more than a quarter. A shear thickness vibration's k² is too unsure to count as a result, since a small error in the forces would change it by more than a quarter.", "A clamped film's transverse coefficient e₃₁,f is too unsure to count as a result, since a small error in the forces would change it by more than a quarter.", "The strain coefficients d are too unsure to count one by one, since together they would change by more than a quarter with C₁₁, C₂₂, … C₆₆ each 1 GPa stiffer and the vibrations stiffer by their likely error. Most of that change comes from the vibrations, the lowest of which is at 8 cm⁻¹. So stiffened, the largest longitudinal d would be 98.2 pC/N and the largest shear coefficient would be 190 pC/N. A plate's largest voltage coefficient g is less sensitive, and is 124 mV m/N in size, with the field along c. The hydrostatic coefficient, which is the polarisation that an equal pressure on all sides gives, is less sensitive, and is 17.3 pC/N in size. For a field along the polar axis, in whichever sense gives the larger result, the least of the three principal strain coefficients is −2.4 pC/N.", "Those oversensitive figures came out as follows: the longitudinal k² 13.9%, the shear k² 24.6%, e₃₁,f 15.79 C/m², e₃₁,f²/ε 23.2 GPa, the largest longitudinal d 398.3 pC/N and the largest shear coefficient 776.7 pC/N.", "A run warned that its k-mesh is coarse for the Berry phase, since the states at two neighbouring points overlap by only 0.65. So e and the figures that follow from it may be off, by an amount that we haven't tested."]}, "run_times": {"this_property": ["r²SCAN+rVV10 finite-difference Γ-point phonons with their ground state, 2 runs (10 atoms): 2.3 min (529 k-points) and 2.6 min (169 k-points) on 16 vCPUs.", "r²SCAN DFPT permittivity and Born charges with their ground state (10 atoms, 169 k-points, 2,700-point k-mesh for the density and further k-points of its own for the field's response): 2.8 min on 16 vCPUs (Intel Xeon).", "r²SCAN+rVV10 single point with Berry-phase polarisation, 5 runs (10 atoms, 11×11×11 k-mesh): 36 s to 3.1 min each on 16 vCPUs, summing to 9.0 min.", "Together these used 4.5 vCPU-hours."]}}